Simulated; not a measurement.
{"material": "amorphous SiO₂/largely crystalline HfO₂ with an oxide layer of Zr", "family": "dipole layers between amorphous silica and largely crystalline hafnia", "design": {"dopant": "Zr", "codopant": null, "share": 50}, "added_cations_1e14_per_cm2": {"Zr": 7.26}, "method": "Learned potentials made this structure. NEP89 quenched the two films, and PET-MAD relaxed them, and then, with every mass set to 25 u, melted the middle of the stack at 5000 K, held it at 3200 K for 4.5 ps, cooled it to 1400 K in 9 ps and then to 100 K, and relaxed it. r²SCAN at 500 eV (PAW, Γ point, dipole correction) then relaxed it for up to 12 steps, towards 0.12 eV/Å. Atoms tagged 0 stayed where the potentials put them, and those tagged 2 moved as one body. The undoped stacks' and crystalline oxides' values were calculated beforehand in the DFT code, with the same PAW files. A threshold shift is the vacuum step of a blank, which is the same stack with a layer of HfO₂, less this stack's.", "check_against_measurements": "This method missed its check: for six elements, differences between mean shifts were 0.32 V off, where 0.25 was allowed and predicting no change gives 0.44. That supports a large change's direction, and not its size. The other quantities are unchecked. No measured shift was compared for Zr.", "limits": "There is no silicon channel, gate metal or fixed charge, and the layer was put at the interface by hand. The potentials have no explicit long-range electrostatics. PET-MAD's energies favour large dipoles more than r²SCAN's do, so it probably exaggerates differences between layers. The slab's free faces can set its gap. The melt's height is fixed by an assumed volume for each oxide, which the added thickness mostly repeats.", "note": "This is one small glass. Its step scatters from glass to glass by 0.6 to 1.2 V, depending on the layer, so only the mean of many is a prediction. A state's shares are as the DFT code divides it among the atoms, and another division would give other shares.", "zero_of_the_shifts": "The blank only adds HfO₂ to HfO₂, which should shift nothing, yet its vacuum step lies 0.26 ± 0.05 V from that of the stack with no layer, for an unknown cause. So the zero of these shifts is unsure by about that much, and those from the blank were mostly more negative than the measured ones. This layer's mean shift is negative from the blank and positive from the stack with no layer, so the calculation doesn't show which way it moves a threshold.", "threshold_shift_of_all_cells_V": {"mean": -0.075, "standard_error": 0.065, "cells": 125, "mean_from_the_stack_with_no_layer": 0.199}, "r2SCAN": {"vacuum_step_hafnia_less_silica_eV": -0.875, "slab_gap_eV": 3.815, "highest_filled_state_shares": {"O": 0.94, "Si": 0.0, "Hf": 0.05, "Zr": 0.02}, "lowest_empty_state_shares": {"O": 0.44, "Si": 0.0, "Hf": 0.55, "Zr": 0.01}, "threshold_shift_V": -0.649, "largest_force_left_eV_per_angstrom": 0.108, "dopants": {"Zr": {"effective_coordination_number": 5.34, "oxygen_bond_angstrom": 2.077, "share_of_its_oxygens_on_Si": 0.12, "share_of_its_oxygens_on_Hf": 0.75}}, "Si_O_Si_bridges": 44, "oxygens_on_one_Si": 8, "O_O_bonds": 0}, "structure_from_the_learned_potentials": {"cell_angstrom": [10.5, 10.5, 29.0], "elements": "O Si Si O O O Si O O O O Si O Si Si O Si Si O O O Si Si O O O O O O O O O Si O O O Si Si O O O Si O O O O Si O Si O Si O O O O Si O O Si Si O O Si Si O O Si O Si O O O Hf O O Hf O O Hf O O O Hf Hf Hf O O Hf O O Hf O O Hf O O O Hf O O O O O O Hf Hf O O O O O O O O O O O Hf Hf O O O O O O Hf Hf O O Hf O O Hf Hf Hf O O O O Hf O Hf Hf Hf O Zr O O O O Zr O O O Zr O O Zr Zr Zr O O Zr O O O O Zr", "tags": "110111100111101011111011101101111001010000000011000001100111110010010000122122112221122122111222111111122111211212221221112122122211222221111221111111111111111111111111", "positions_angstrom": [[0.204, 1.967, 9.513], [2.099, 8.505, 9.296], [0.545, 3.571, 8.723], [1.274, 3.644, 12.253], [0.537, 4.573, 9.948], [7.689, 6.733, 13.955], [5.038, 4.262, 13.531], [4.433, 6.752, 5.136], [5.133, 9.379, 5.632], [9.214, 0.123, 10.609], [4.829, 5.441, 9.351], [8.019, 5.374, 10.704], [0.73, 1.131, 17.975], [8.955, 9.348, 6.773], [5.696, 10.159, 12.994], [5.259, 4.156, 5.192], [1.076, 7.823, 11.968], [7.885, 9.842, 11.093], [2.595, 7.766, 12.524], [6.605, 3.897, 13.32], [6.946, 6.25, 11.548], [8.358, 6.497, 8.026], [3.774, 0.442, 10.717], [4.623, 3.816, 15.059], [4.874, 5.889, 13.563], [4.256, 7.725, 7.574], [8.774, 6.353, 9.606], [0.604, 6.264, 11.98], [6.817, 6.023, 7.95], [3.974, 3.615, 12.472], [0.206, 8.8, 12.91], [8.166, 8.441, 11.855], [6.314, 0.55, 9.138], [9.848, 2.943, 7.749], [9.446, 10.3, 7.987], [4.335, 10.312, 12.124], [4.066, 5.213, 5.57], [2.634, 2.677, 12.397], [5.896, 3.523, 7.602], [5.955, 1.586, 5.677], [10.474, 4.151, 5.459], [6.244, 3.152, 6.056], [1.408, 8.662, 7.81], [2.59, 8.597, 5.569], [10.284, 9.016, 5.847], [8.441, 7.936, 7.346], [7.12, 7.452, 12.624], [6.879, 9.654, 9.812], [6.064, 0.06, 6.29], [7.864, 3.404, 5.87], [1.165, 8.214, 6.277], [2.559, 4.74, 5.122], [1.379, 4.453, 7.626], [7.709, 1.441, 8.971], [2.768, 1.673, 11.092], [1.242, 4.994, 6.074], [0.971, 6.608, 6.105], [2.715, 6.96, 9.306], [0.313, 4.756, 11.552], [9.35, 0.96, 9.179], [7.016, 0.172, 12.195], [7.166, 4.279, 9.85], [9.262, 3.897, 6.534], [3.867, 6.323, 8.363], [3.085, 9.766, 9.768], [5.434, 0.229, 7.79], [4.122, 8.143, 5.975], [0.977, 8.412, 10.455], [6.134, 4.733, 8.664], [9.126, 5.378, 7.176], [7.634, 10.082, 6.133], [3.843, 5.244, 7.169], [3.722, 7.453, 14.061], [5.527, 7.618, 22.061], [5.526, 10.341, 21.867], [7.167, 0.371, 15.868], [9.026, 7.617, 22.059], [7.278, 5.132, 23.822], [1.176, 8.538, 17.52], [0.241, 6.482, 20.255], [9.029, 10.341, 21.868], [0.276, 2.691, 23.872], [9.026, 3.839, 23.449], [9.64, 3.521, 19.992], [5.628, 1.784, 19.095], [3.776, 5.132, 23.822], [9.025, 2.367, 22.059], [4.204, 5.198, 16.35], [3.776, 7.94, 23.874], [7.276, 2.69, 23.878], [9.247, 0.225, 19.262], [10.38, 8.978, 18.95], [8.712, 0.245, 17.311], [9.028, 9.088, 23.451], [0.277, 7.94, 23.874], [0.277, 10.382, 23.825], [6.505, 3.587, 19.579], [2.183, 2.518, 18.16], [7.182, 5.34, 15.987], [2.741, 4.662, 17.658], [7.301, 6.568, 20.286], [8.035, 8.98, 19.609], [2.772, 7.444, 18.203], [0.276, 5.132, 23.822], [2.027, 3.838, 23.449], [9.067, 7.156, 19.174], [3.768, 5.993, 20.249], [6.165, 9.293, 16.687], [7.276, 10.381, 23.825], [5.043, 10.218, 18.921], [8.33, 7.346, 17.376], [9.028, 5.092, 21.865], [6.408, 1.951, 17.26], [2.027, 10.34, 21.868], [5.527, 5.092, 21.866], [5.527, 2.367, 22.062], [7.18, 0.846, 20.158], [5.527, 3.838, 23.449], [7.276, 6.503, 22.349], [3.716, 2.191, 19.508], [8.763, 4.997, 18.783], [3.334, 1.878, 16.695], [2.027, 2.366, 22.06], [5.39, 7.665, 19.017], [3.777, 2.691, 23.875], [3.776, 1.252, 22.35], [5.649, 5.544, 19.731], [7.277, 7.94, 23.876], [2.026, 5.092, 21.866], [2.027, 9.088, 23.45], [10.393, 1.542, 20.319], [2.714, 9.794, 17.21], [0.276, 6.502, 22.348], [5.528, 9.088, 23.451], [0.275, 1.252, 22.349], [2.026, 7.618, 22.058], [3.776, 10.382, 23.826], [3.632, 9.234, 14.908], [0.82, 0.434, 15.362], [4.377, 8.695, 17.519], [2.6, 6.125, 15.248], [7.276, 1.252, 22.351], [3.776, 6.503, 22.348], [6.176, 9.15, 20.127], [5.103, 1.129, 10.051], [7.479, 3.896, 17.559], [8.02, 9.085, 14.989], [2.567, 1.767, 13.712], [0.341, 8.251, 15.766], [5.819, 8.43, 13.104], [2.853, 0.584, 15.301], [5.552, 4.976, 17.821], [0.985, 3.898, 19.418], [0.812, 3.377, 16.515], [0.868, 5.345, 16.067], [9.134, 4.652, 11.721], [8.882, 0.9, 14.835], [10.005, 1.761, 16.439], [9.971, 9.559, 14.563], [8.156, 4.635, 14.408], [0.486, 6.441, 17.744], [4.929, 7.13, 16.111], [7.099, 7.522, 15.931], [8.528, 3.233, 15.898], [10.07, 5.246, 14.64], [5.704, 0.436, 14.401], [8.914, 2.492, 18.464], [1.931, 5.784, 19.354]]}, "structure_after_r2SCAN": {"cell_angstrom": [10.5, 10.5, 29.0], "elements": "O Si Si O O O Si O O O O Si O Si Si O Si Si O O O Si Si O O O O O O O O O Si O O O Si Si O O O Si O O O O Si O Si O Si O O O O Si O O Si Si O O Si Si O O Si O Si O O O Hf O O Hf O O Hf O O O Hf Hf Hf O O Hf O O Hf O O Hf O O O Hf O O O O O O Hf Hf O O O O O O O O O O O Hf Hf O O O O O O Hf Hf O O Hf O O Hf Hf Hf O O O O Hf O Hf Hf Hf O Zr O O O O Zr O O O Zr O O Zr Zr Zr O O Zr O O O O Zr", "tags": "110111100111101011111011101101111001010000000011000001100111110010010000122122112221122122111222111111122111211212221221112122122211222221111221111111111111111111111111", "positions_angstrom": [[0.171, 1.961, 9.522], [2.083, 8.478, 9.287], [0.545, 3.571, 8.723], [1.221, 3.575, 12.25], [0.551, 4.56, 9.954], [7.621, 6.64, 13.889], [4.987, 4.208, 13.412], [4.433, 6.752, 5.136], [5.133, 9.379, 5.632], [9.184, 0.105, 10.612], [4.83, 5.44, 9.349], [8.016, 5.361, 10.678], [0.638, 1.003, 17.877], [8.955, 9.348, 6.773], [5.639, 10.093, 12.947], [5.259, 4.156, 5.192], [1.048, 7.784, 11.936], [7.856, 9.821, 11.089], [2.56, 7.773, 12.5], [6.549, 3.84, 13.182], [6.915, 6.243, 11.471], [8.358, 6.497, 8.026], [3.741, 0.405, 10.684], [4.587, 3.756, 14.94], [4.804, 5.827, 13.401], [4.256, 7.725, 7.574], [8.788, 6.343, 9.599], [0.6, 6.22, 11.981], [6.817, 6.023, 7.95], [3.916, 3.547, 12.372], [0.145, 8.745, 12.849], [8.135, 8.419, 11.848], [6.301, 0.54, 9.143], [9.848, 2.943, 7.749], [9.446, 10.3, 7.987], [4.28, 10.252, 12.084], [4.066, 5.213, 5.57], [2.583, 2.606, 12.35], [5.896, 3.523, 7.602], [5.955, 1.586, 5.677], [10.474, 4.151, 5.459], [6.244, 3.152, 6.056], [1.408, 8.662, 7.81], [2.59, 8.597, 5.569], [10.284, 9.016, 5.847], [8.441, 7.936, 7.346], [7.08, 7.413, 12.58], [6.859, 9.635, 9.799], [6.064, 0.06, 6.29], [7.864, 3.404, 5.87], [1.165, 8.214, 6.277], [2.559, 4.74, 5.122], [1.379, 4.453, 7.626], [7.695, 1.429, 8.975], [2.708, 1.612, 11.041], [1.242, 4.994, 6.074], [0.971, 6.608, 6.105], [2.706, 6.94, 9.297], [0.295, 4.717, 11.556], [9.333, 0.947, 9.188], [6.961, 0.142, 12.174], [7.177, 4.258, 9.826], [9.262, 3.897, 6.534], [3.867, 6.323, 8.363], [3.071, 9.732, 9.734], [5.434, 0.229, 7.79], [4.122, 8.143, 5.975], [0.947, 8.369, 10.424], [6.134, 4.733, 8.664], [9.126, 5.378, 7.176], [7.634, 10.082, 6.133], [3.843, 5.244, 7.169], [3.675, 7.35, 14.022], [5.458, 7.455, 21.95], [5.456, 10.178, 21.756], [7.093, 0.255, 15.802], [8.957, 7.454, 21.948], [7.209, 4.969, 23.711], [1.105, 8.456, 17.467], [0.17, 6.34, 20.155], [8.96, 10.178, 21.757], [0.206, 2.528, 23.761], [8.957, 3.676, 23.338], [9.555, 3.385, 19.888], [5.546, 1.644, 19.005], [3.706, 4.969, 23.711], [8.955, 2.204, 21.948], [4.12, 5.066, 16.279], [3.706, 7.777, 23.763], [7.207, 2.527, 23.766], [9.157, 0.098, 19.165], [10.301, 8.859, 18.893], [8.644, 0.116, 17.21], [8.958, 8.925, 23.34], [0.208, 7.777, 23.763], [0.208, 10.22, 23.714], [6.422, 3.446, 19.465], [2.08, 2.378, 18.102], [7.148, 5.234, 15.914], [2.651, 4.535, 17.57], [7.226, 6.425, 20.174], [7.944, 8.843, 19.5], [2.698, 7.326, 18.086], [0.206, 4.97, 23.711], [1.958, 3.675, 23.338], [8.996, 7.022, 19.08], [3.693, 5.855, 20.135], [6.099, 9.168, 16.608], [7.207, 10.218, 23.714], [4.963, 10.085, 18.813], [8.278, 7.258, 17.288], [8.959, 4.929, 21.754], [6.322, 1.808, 17.172], [1.958, 10.178, 21.756], [5.458, 4.929, 21.755], [5.458, 2.204, 21.951], [7.103, 0.707, 20.048], [5.458, 3.676, 23.338], [7.207, 6.34, 22.238], [3.629, 2.043, 19.433], [8.693, 4.864, 18.668], [3.239, 1.813, 16.612], [1.958, 2.203, 21.948], [5.31, 7.526, 18.887], [3.707, 2.528, 23.764], [3.707, 1.089, 22.239], [5.57, 5.416, 19.622], [7.208, 7.777, 23.765], [1.956, 4.929, 21.755], [1.957, 8.925, 23.339], [10.324, 1.404, 20.214], [2.624, 9.73, 17.188], [0.206, 6.339, 22.237], [5.458, 8.925, 23.34], [0.206, 1.089, 22.238], [1.957, 7.455, 21.947], [3.707, 10.219, 23.714], [3.599, 9.09, 14.979], [0.766, 0.36, 15.249], [4.282, 8.589, 17.393], [2.535, 6.001, 15.155], [7.206, 1.089, 22.24], [3.707, 6.34, 22.237], [6.089, 8.993, 20.002], [5.077, 1.107, 10.048], [7.398, 3.76, 17.462], [7.942, 8.98, 14.911], [2.557, 1.69, 13.659], [0.294, 8.183, 15.706], [5.772, 8.375, 13.048], [2.798, 0.486, 15.244], [5.486, 4.84, 17.716], [0.898, 3.77, 19.316], [0.702, 3.275, 16.447], [0.798, 5.233, 15.99], [9.115, 4.63, 11.696], [8.804, 0.792, 14.756], [9.926, 1.65, 16.338], [9.897, 9.466, 14.502], [8.087, 4.525, 14.322], [0.407, 6.339, 17.656], [4.872, 6.974, 16.012], [7.034, 7.407, 15.858], [8.426, 3.097, 15.789], [9.994, 5.133, 14.572], [5.598, 0.343, 14.365], [8.828, 2.357, 18.369], [1.855, 5.659, 19.247]]}, "run_times": ["melt and quench of 2 cells with the learned potential PET-MAD, 64 runs (168 atoms): 2,068 to 5,684 s each on 4 vCPUs (AMD EPYC, Intel Xeon).", "r²SCAN relaxation, 127 runs (168 atoms): 86 to 1,013 s each on 16 vCPUs (AMD EPYC, Intel Xeon).", "HSE06 single point, 4 runs (168 atoms): 453 to 601 s each on 16 vCPUs (AMD EPYC)."]}